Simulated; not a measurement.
{"formula": "CaMgIr", "space_group": "P-62m", "property": "orbital make-up of the electronic states", "method": {"name": "r²SCAN, with Löwdin's projections of the states", "program": "our DFT code", "known_error": "In our tests on 61 crystals, our DFT code and VASP agreed within 0.05 eV on a centre and 1 point on a share nine times in ten, but another choice of orbitals often changes a share by 10 to 60% of itself, and typically moves a centre by 0.1 eV, or by 0.3 for an early metal's d and 0.7 for a metal's p."}, "notes": ["Our DFT code projects the states on free atoms' orbitals, made orthogonal by Löwdin's method, and our own script averages over energy, so counts and shares are approximate.", "A shell's centre is the mean energy of the middle 80% of its filled states, over all its element's atoms, and its marks are the means around their 10% and 90% points. Its count includes its share of the bonds, so a formally empty shell has one too.", "Energies are from the Fermi level, and states are counted down to −12 eV. A shell may have gaps between its marks, so its centre is a mean and needn't be a level. Weight in a distant band can pull a mark far out, and the centre too.", "Densities of states are of both spins, and are converged to about 5%, except beside narrow peaks and in dips. Those at the Fermi level are averaged over about 0.1 eV, so beside a steep edge they take in its tail.", "The empty d shell of Ca is projected on for the shares, and not for the counts.", "The d shell of Ca is wide enough to take in part of the neighbours' states, so its weight at the Fermi level can be too high.", "These states are calculated without spin–orbit coupling, which would split Ir 5d."], "caution": "Some of these results are doubtful; see the notes after them.", "values": {"filled_shells": {"Ir 5d": {"electrons_per_atom": 8.9, "centre_eV": -1.64, "lower_mark_eV": -2.5, "upper_mark_eV": -1.0}}, "states_at_the_fermi_level_per_eV_per_atom": 0.44, "mean_states_per_eV_per_atom_in_ranges_from_the_fermi_level": {"−1.5 to 0 eV": 1.09, "−0.3 to 0 eV": 0.37, "0 to 0.3 eV": 0.43, "0 to 1.5 eV": 0.37}, "shares_at_the_fermi_level_percent": {"Ir 5d": 31, "Ca 3d": 20, "the rest": 49}, "states_at_the_fermi_level_per_eV_per_atom_of_its_element": {"Ca 3d": 0.27, "Ir 5d": 0.41}}, "structure": {"cell": {"a": 7.087, "c": 4.26}, "sites": [["Ca", "3f", 0.4188, 0, 0], ["Mg", "3g", 0.7557, 0, 0.5], ["Ir", "1a", 0, 0, 0], ["Ir", "2d", "1/3", "2/3", 0.5]], "relaxed_in": "r²SCAN", "starting_structure": "a calculated one from the Alexandria database"}, "ground_state": {"method": "r²SCAN", "program": "our DFT code", "energy_above_hull_meV_per_atom": 70, "magnetic_order": "none"}, "notes_on_the_results": {"notes": ["Within 1.5 eV of the Fermi level the density of states, per eV and atom and averaged over about 0.1 eV, is highest (2.84) at −1.25 eV. It stays above half of that from −2.33 to −1.02 eV, which reaches beyond those 1.5 eV. Within 1.5 eV of the Fermi level it is lowest (0.19) at +0.65 eV.", "The rest of the states lies in shells that aren't named, such as most elements' outer s, or in no orbital, as between the atoms. At the Fermi level it is so large that the named shells are a poor description. Most metals' empty p shells aren't projected on, so their neighbours' counts and shares take in part of that weight."]}, "run_times": {"this_property": ["Our DFT code, r²SCAN single point with density of states, 2 runs (9 atoms, 288 k-points, 1,936-point k-mesh for the density of states): 26 to 40 s each on 16 vCPUs (Intel Xeon).", "Of these, the runs added for the analysis of the shells (methods run: r²SCAN) used 11 vCPU-minutes.", "Of these, the runs added for the analysis of the Fermi level (methods run: r²SCAN) used 6.9 vCPU-minutes.", "A calculation may also rest on runs that weren't added for it."]}}